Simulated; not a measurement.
{"title": "Ga(CH₃)₃(g) → Ga(CH₃)₂* + CH₃*, at neighbouring atoms of two dimers in one row (bare Si and bare Ge) on otherwise H-covered Si(001)-2×1", "sort": "dissociative adsorption", "process": "epitaxy on Si from the vapour, or its doping, pretreatment or contamination", "equation": "Ga(CH₃)₃(g) → Ga(CH₃)₂* + CH₃*", "surface": "H-covered Si(001)-2×1: rows of dimers, eight to a cell. Each dangling bond bears H, except at the reacting site. The site is neighbouring atoms of two dimers in one row (Si and Ge), which are bare. What it costs to uncover a site isn't counted. In the equation, * marks a group on the surface.", "molecules": ["trimethylgallium"], "series": [{"series": "dissociative adsorption, as the reaction changes (crystal: Si; face: (001)-2×1; cover of the other sites: H; at neighbouring atoms of two dimers in one row (bare Si and bare Ge))", "what_changes": "the reaction", "here": "Ga(CH₃)₃(g) → Ga(CH₃)₂* + CH₃*"}, {"series": "dissociative adsorption, as the site changes (reaction: Ga(CH₃)₃(g) → Ga(CH₃)₂* + CH₃*; crystal: Si; face: (001)-2×1; cover of the other sites: H; site's atoms: Si and Ge)", "what_changes": "the site", "here": "at neighbouring atoms of two dimers in one row (bare Si and bare Ge)"}, {"series": "dissociative adsorption, as the site's atoms change (reaction: Ga(CH₃)₃(g) → Ga(CH₃)₂* + CH₃*; crystal: Si; face: (001)-2×1; cover of the other sites: H; site: neighbouring atoms of two dimers in one row)", "what_changes": "the site's atoms", "here": "at neighbouring atoms of two dimers in one row (bare Si and bare Ge)"}], "method": {"slab": "The slab has 7 atomic layers, and was built at the bulk's r²SCAN+rVV10 lattice constants. Its lowest two layers are held, as is the underside's ending of H. The top's reconstruction and cover were chosen, and weren't tested against others. For this record DFT relaxed all but the 64 held atoms of the slab's 158 (GeSi₁₁₁H₄₆), in a periodic cell of 15.37 by 15.37 Å at 90° (2.36 nm²) that is 27.5 Å high.", "dft": "Plane-wave PAW DFT in our DFT code, with a cutoff of 510 eV (around which the plane waves fade out), the single k-point (0.25, 0.25), Gaussian smearing of 0.02 eV and a dipole correction. Each gas is one molecule in a box, at the same cutoff. Structures were converged on r²SCAN+rVV10's own forces, to 0.03 eV/Å unless a doubt says otherwise, by our optimiser, in which a learned potential only chooses the next point. Each energy is then a single point with a search for lower electronic states, magnetic ones included. The values in HSE06-D3(BJ), rev-vdW-DF2 and RPBE are such single points on r²SCAN+rVV10's structures, and not those methods' own minima or saddles. RPBE has no dispersion term, so can put a state that dispersion binds, as it does a large adsorbed molecule, far too high.", "search": "Paths were searched with the potential PET-MAD (PET-MAD-S 1.6, learned from r²SCAN without spin), with D3(BJ) added. From 2 choices of reacting atoms it relaxed 100 poses with the bonds half made, tried to climb from 8 of them to saddles, and drove the bonds from 10 other starts, and found 9 paths, repeats included. The choices were of these sorts: Ga(CH₃)₂ goes to the Si atom and CH₃ to the Ge atom; Ga(CH₃)₂ goes to the Ge atom and CH₃ to the Si atom. DFT puts this surface lowest with opposed spins on its two bare atoms, but the potential knows no spin and searched on the closed shell's structure, so a radical's route could have been missed. One of the lowest paths was then tried in DFT. A lower path, or another reaction altogether, may exist. Any barrier between the gas and the path's start wasn't searched for in DFT."}, "known_errors": ["This sort of step missed our check against measurements. Against 3 measured activation energies of hydrides' and HCl's sticking on Si(001) and Ge(001), with zero-point terms added and the lowest of our mechanisms for each, r²SCAN+rVV10 was off by 0.33 eV on average (98% of their mean size), and too low in each. On the same structures the error was 0.26 eV (77%) in HSE06-D3(BJ), 0.21 eV (62%) in rev-vdW-DF2, 0.19 eV (57%) in RPBE. An apparent activation energy of sticking is only a rough measure of the saddle's energy from the gas.", "In 94 random steps of this kind, a second search with two to four times the tries found a path more than 0.1 eV lower, or one with no barrier, in 6, where barriers averaged 1.0 eV. Six slower ones hadn't ended, and neither search can find a mechanism that wasn't among its routes.", "On our structures, mostly of non-metals, VASP's single points repeated 133 of r²SCAN+rVV10's barriers to 0.008 eV on average (1% of their mean size), and 159 reaction energies to 0.012 eV (1%). A finer k-mesh moved such values by under 0.01 eV on average (under 1%), and by 0.17 eV at most.", "Energies are electronic ones, extrapolated to no smearing, with no zero-point, thermal or entropy terms and no spin–orbit coupling. They hold for this slab and coverage, and the slab's size wasn't varied for this case."], "reacting_bonds": {"site_and_mechanism": "Ga(CH₃)₂ goes to the Ge atom and CH₃ to the Si atom", "bonds_to_form": ["Ga159–Ge15", "C160–Si11"], "bonds_to_break": ["Ga159–C160"]}, "outcome": "No barrier was found along this path. DFT followed it downhill to the reacted state. It starts 0.22 eV below the reactants apart, with the gas's nearest atom 2.8 Å from one of the surface's. That took a rough scan of the bonds' lengths out of a shallow minimum, which rose by no more than 0.01 eV. The gas can also stay whole, as the adsorbed complex, and the barrier from that is unknown.", "values": [{"quantity": "barrier from the path's start to its end", "definition": "No saddle was found, in r²SCAN+rVV10. The other methods didn't test that.", "eV": {"r²SCAN+rVV10": 0.0}}, {"quantity": "adsorption energy", "definition": "The energy of the adsorbed complex less that of the reactants apart. It's negative where the gas binds, before it reacts. Only places near the reacting sites were searched.", "eV": {"r²SCAN+rVV10": -0.77, "HSE06-D3(BJ)": -0.87, "rev-vdW-DF2": -0.88, "RPBE": -0.03}, "agreement": "The slab's 3 methods with dispersion agree on the sign, and span 0.11 eV, or 14% of r²SCAN+rVV10's value."}, {"quantity": "reaction energy", "definition": "The energy of the path's end less that of the reactants apart. It's negative where the step releases energy. The product is the minimum in which this path ends, and may not be the lowest.", "eV": {"r²SCAN+rVV10": -2.86, "HSE06-D3(BJ)": -3.01, "rev-vdW-DF2": -2.78, "RPBE": -2.05}, "agreement": "The slab's 3 methods with dispersion agree on the sign, and span 0.23 eV, or 8% of r²SCAN+rVV10's value. RPBE, without dispersion, has the same sign as r²SCAN+rVV10."}], "states": {"about": "All of these are r²SCAN+rVV10's, unless a key names another method. An atom's number is its place in the cell, and a bonded neighbour is any atom within about 1.3 times the sum of the covalent radii, which at a saddle can be a mere contact. Energies count from the surface before the step, with any arriving gas far away. Stiff vibrations are the harmonic ones above 1300 cm⁻¹, of the atoms around the reacting bonds alone. Bader's charges are left out where their basins were doubtful, and on a slab with covalent bonds between like atoms, where their signs can mislead. Löwdin's are on another scale, and are too positive by the electrons that their orbitals miss, as their mean shows. Atoms' moments are Hirshfeld's. A slab's gap and edges are those of the whole thin slab at its k-points, surface states and underside included, so they aren't the material's own. Those points omit Γ, so they can overstate even the slab's gap, and serve only to compare states. Where a molecule has no bound empty level, its LUMO is a state of its box. The dipole is the whole cell's, and is positive where its positive end is on top.", "in_order": [{"state": "the surface before the step", "is": "a minimum", "bonded_neighbours_Å": {"Si11": "Si27 2.33, Si23 2.33, Si12 2.40", "Ge15": "Si31 2.39, Si27 2.39, Si16 2.46"}, "loewdin_charges_e": {"Si11": 0.03, "Ge15": -0.05, "mean of all atoms": 0.04}, "moments_muB": {"cell": 0.0, "Si11": 0.56, "Ge15": -0.52}, "gap_eV": {"r²SCAN+rVV10": 1.06, "HSE06-D3(BJ)": 1.41}, "band_edges_from_the_vacuum_eV": {"r²SCAN+rVV10": {"highest_filled": -5.13, "lowest_empty": -4.07}, "HSE06-D3(BJ)": {"highest_filled": -5.3, "lowest_empty": -3.88}}, "dipole_e_Å": 0.19}, {"state": "the arriving gas", "is": "a molecule of GaC₃H₉", "lengths_Å": {"Ga159–C160": 1.96}, "stiff_vibrations_per_cm": [1447, 1454, 3019, 3089, 3118], "bonded_neighbours_Å": {"Ga159": "C164 1.96, C160 1.96, C168 1.96", "C160": "H162 1.09, H163 1.09, H161 1.09, Ga159 1.96"}, "loewdin_charges_e": {"Ga159": 0.96, "C160": -0.8, "mean of all atoms": 0.03}, "homo_lumo_gap_eV": {"r²SCAN+rVV10": 5.45, "HSE06-D3(BJ)": 6.18}}, {"state": "the adsorbed complex", "is": "a minimum off the path, the lowest that was found with the gas whole, which may lie at another site", "energy_eV": -0.77, "lengths_Å": {"Ga159–C160": 1.99, "Ga159–Ge15": 2.61, "H163–Si11": 2.91}, "stiff_vibrations_per_cm": [1420, 1434, 2948, 3040, 3074], "bonded_neighbours_Å": {"Si11": "Si27 2.28, Si23 2.31, Si12 2.39", "Ge15": "Si27 2.42, Si31 2.42, Si16 2.47, Ga159 2.61", "Ga159": "C168 1.98, C164 1.99, C160 1.99, Ge15 2.61", "C160": "H161 1.09, H162 1.09, H163 1.10, Ga159 1.99", "H163": "C160 1.10"}, "loewdin_charges_e": {"Si11": 0.22, "Ge15": -0.09, "Ga159": 0.67, "C160": -0.75, "H163": 0.16, "mean of all atoms": 0.04}, "gap_eV": {"r²SCAN+rVV10": 0.89, "HSE06-D3(BJ)": 1.24}, "dipole_e_Å": -0.19}, {"state": "the path's start", "is": "no minimum, but the point from which DFT's free relaxation began, as the potential's search placed it", "energy_eV": -0.22, "lengths_Å": {"Ga159–Ge15": 4.57, "C160–Si11": 3.71, "Ga159–C160": 1.96}}, {"state": "the path's end", "is": "a minimum", "energy_eV": -2.86, "lengths_Å": {"Ga159–Ge15": 2.44, "C160–Si11": 1.89, "Ga159–C160": 3.57}, "stiff_vibrations_per_cm": [1438, 1448, 3003, 3078, 3105], "bonded_neighbours_Å": {"Si11": "C160 1.89, Si27 2.36, Si23 2.36, Si12 2.41", "Ge15": "Si31 2.41, Si27 2.41, Si16 2.45, Ga159 2.44", "Ga159": "C164 1.96, C168 1.96, Ge15 2.44", "C160": "H162 1.09, H161 1.09, H163 1.10, Si11 1.89"}, "loewdin_charges_e": {"Si11": 0.35, "Ge15": -0.17, "Ga159": 0.7, "C160": -0.71, "mean of all atoms": 0.04}, "gap_eV": {"r²SCAN+rVV10": 1.97, "HSE06-D3(BJ)": 2.43}, "dipole_e_Å": 0.51}]}, "structures": {"about": "Positions in Å of the reacting groups and the atoms that hold them, with the vacuum along +z. The slab is periodic in its plane, so two bonded atoms may be printed a cell apart. The minima and saddles are r²SCAN+rVV10's.", "the path's start": "Si11 8.43 7.65 14.92; Si12 10.82 7.67 14.98; Ge15 8.41 11.53 15.02; Si16 10.87 11.53 15.00; Si23 7.79 5.74 13.75; Si27 7.76 9.58 13.80; Si31 7.79 13.48 13.76; Ga159 8.41 10.68 19.51; C160 8.51 9.12 18.33; H161 8.57 8.21 18.94; H162 7.62 9.03 17.70; H163 9.40 9.14 17.70; C164 6.67 11.26 20.21; H165 6.44 10.67 21.10; H166 6.67 12.31 20.50; H167 5.86 11.08 19.50; C168 10.07 11.57 20.04; H169 10.79 10.84 20.42; H170 10.54 12.03 19.17; H171 9.93 12.34 20.80", "the path's end": "Si11 8.40 7.69 15.01; Si12 10.81 7.69 14.98; Ge15 8.39 11.52 15.10; Si16 10.84 11.53 14.98; Si23 7.80 5.77 13.77; Si27 7.81 9.60 13.77; Si31 7.80 13.45 13.78; Ga159 7.73 11.20 17.43; C160 7.75 7.68 16.79; H161 7.98 6.73 17.28; H162 6.66 7.83 16.81; H163 8.22 8.47 17.38; C164 5.91 10.72 17.94; H165 5.91 10.14 18.86; H166 5.33 11.63 18.11; H167 5.40 10.15 17.16; C168 9.19 11.30 18.73; H169 9.93 10.53 18.52; H170 9.71 12.26 18.65; H171 8.83 11.17 19.75"}, "run_times": ["relaxations with the learned potential PET-MAD and D3(BJ) (158 atoms): 27 s on 8 vCPUs (Intel Xeon).", "r²SCAN+rVV10 relaxation in our DFT code, with the learned potential PET-MAD choosing the steps, 9 runs (158 to 171 atoms): 55 to 1,245 s each on 16 vCPUs (AMD EPYC, Intel Xeon).", "r²SCAN+rVV10 single point in our DFT code, with a search for lower electronic states, 10 runs (158 to 171 atoms): 135 to 871 s each on 16 vCPUs (AMD EPYC, Intel Xeon).", "search for the step's paths with the learned potential PET-MAD and D3(BJ) (171 atoms): 4,405 s on 16 vCPUs (AMD EPYC).", "r²SCAN+rVV10 relaxation of a molecule in our DFT code, with the learned potential PET-MAD choosing the steps (13 atoms): 19 s on 8 vCPUs (AMD EPYC).", "r²SCAN+rVV10 single point of a molecule in our DFT code, with a search for lower electronic states (13 atoms): 30 s on 8 vCPUs (AMD EPYC).", "r²SCAN+rVV10 search for saddles and their ends in our DFT code, with the learned potential PET-MAD choosing the steps (171 atoms): 1,770 s on 16 vCPUs (AMD EPYC).", "rev-vdW-DF2 single point of a molecule in our DFT code, with a search for lower electronic states (13 atoms): 15 s on 8 vCPUs (AMD EPYC).", "RPBE single point of a molecule in our DFT code, with a search for lower electronic states (13 atoms): 14 s on 8 vCPUs (AMD EPYC).", "HSE06-D3(BJ) single point of a molecule in our DFT code, with a search for lower electronic states (13 atoms): 25 s on 8 vCPUs (AMD EPYC).", "rev-vdW-DF2 single point in our DFT code, with a search for lower electronic states (158 atoms): 228 s on 16 vCPUs (AMD EPYC).", "RPBE single point in our DFT code, with a search for lower electronic states (158 atoms): 155 s on 16 vCPUs (AMD EPYC).", "HSE06-D3(BJ) single point in our DFT code, with a search for lower electronic states (158 atoms): 840 s on 16 vCPUs (Intel Xeon).", "rev-vdW-DF2 single points on 2 structures in our DFT code, with a search for lower electronic states (171 atoms): 186 s on 16 vCPUs (AMD EPYC).", "RPBE single points on 2 structures in our DFT code, with a search for lower electronic states (171 atoms): 147 s on 16 vCPUs (AMD EPYC).", "HSE06-D3(BJ) single points on 2 structures in our DFT code, with a search for lower electronic states (171 atoms): 2,235 s on 16 vCPUs (Intel Xeon).", "r²SCAN+rVV10 force constants by finite differences in our DFT code, 3 runs (158 to 171 atoms): 1,575 to 2,723 s each on 16 vCPUs (AMD EPYC, Intel Xeon).", "r²SCAN+rVV10 force constants by finite differences in our DFT code (13 atoms): 222 s on 8 vCPUs (AMD EPYC)."]}